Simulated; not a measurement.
{"formula": "NaAmS2", "space_group": "R-3m", "property": "band gap", "method": {"name": "HSE06, without phonons or spin–orbit coupling", "program": "our DFT code", "known_error": "We have no test on such magnets, and in our tests on four magnetic dioxides of actinides HSE06 missed the measured gap by 0.3 eV on average."}, "notes": ["The least direct gap is taken within one spin.", "With americium this gap may depend on the code: in our one test, of its diiodide, VASP's was 0.4 eV narrower than our DFT code's.", "HSE06 with spin–orbit coupling isn't set up here for magnets.", "Spin–orbit coupling, which is left out, splits a partly filled f shell, and may change this gap markedly.", "Coordinates of k are in the reciprocal axes of the conventional cell.", "The remaining notes are on the crystal's structure and ground state.", "Nearly all the compounds of Am from which the hull is built are copies of like elements' compounds, so a missing competing phase is likelier than usual.", "A partly filled 5f shell has several states in r²SCAN, and a calculation can end in one that is up to 0.1 eV per atom above the lowest, with another gap and another ranking of the magnetic orders. In our tests against measurement, r²SCAN bound trivalent americium too weakly, by about 0.8 eV for each Am atom, and tetravalent by 0.4. So it can make americium divalent where it really isn't.", "The ground state's moments on americium are the spins alone, without the orbital moments that spin–orbit coupling brings. In trivalent americium, the usual kind, the orbital moment cancels the spin, so americium may really have no moment.", "r²SCAN puts the filled 5f levels of americium too high and the empty ones too low, which can close a gap, and then makes its magnetic order unreliable.", "r²SCAN can give a metal moments that are too large, or that the real one lacks, and can choose the wrong order."], "structure": {"cell": {"a": 4.099, "c": 19.535}, "sites": [["Na", "3a", 0, 0, 0], ["Am", "3b", 0, 0, 0.5], ["S", "6c", 0, 0, 0.2431]], "relaxed_in": "r²SCAN", "starting_structure": "a guess, made by putting other elements into another crystal's structure, with its cell estimated from like compounds, by learned potentials and a fit to DFT's volumes"}, "values": {"band_gap_eV": 1.35, "gap_type": "indirect", "valence_top_at": "Γ", "conduction_bottom_at": "zone-boundary point k = (0.5, 0, 0.5)", "least_direct_gap_eV": 2.13, "least_direct_gap_at": "zone-boundary point k = (0.5, 0, 0.5)", "band_gap_with_spin_orbit_eV": null}, "ground_state": {"method": "r²SCAN", "program": "our DFT code", "energy_above_hull_meV_per_atom": 0, "band_gap_eV": 0.0, "band_gap_with_spin_orbit_eV": 0.0, "magnetic_order": "ferromagnetic"}, "notes_on_the_results": {"notes": ["Both edges belong to the majority spin.", "The structure was relaxed as a metal's, since r²SCAN leaves it no gap."]}, "run_times": {"this_property": ["Our DFT code, HSE06 single point with band energies, 2 runs (4 atoms, 196 k-points, bands at 6 k-points, spin-polarised): 1.8 to 2.5 min each on 16 vCPUs.", "Our DFT code, PBEsol+U single point, 2 runs (4 atoms, 36 k-points, spin-polarised): 5 to 16 s each on 4 vCPUs (Intel Xeon).", "Our DFT code, PBEsol+U search for the lowest filling of the orbitals (4 atoms, 36 k-points, spin-polarised, light settings): 17 s on 4 vCPUs (Intel Xeon).", "Together these used 71 vCPU-minutes."]}}